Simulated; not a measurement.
{"formula": "Rb3K2US6", "space_group": "C2/m", "property": "band gap", "method": {"name": "HSE06, without phonons or spin–orbit coupling", "program": "dft", "known_error": "We have no test on such magnets, and in our tests on 44 magnetic insulators of 3d metals HSE06 missed the measured gap by 0.7 eV on average."}, "notes": ["The least direct gap is taken within one spin.", "Spin–orbit coupling, which is left out, splits the 5f bands of uranium, and may change this gap markedly.", "HSE06 with spin–orbit coupling isn't set up here for magnets.", "Coordinates of k are in the reciprocal axes of the conventional cell.", "The remaining notes are on the crystal's structure and ground state.", "r²SCAN+rVV10 can give a metal moments that are too large, or that the real one lacks, and can choose the wrong order."], "values": {"band_gap_eV": 0.22, "gap_type": "indirect", "valence_top_at": "zone-boundary point k = (0, 1, 0.5)", "conduction_bottom_at": "Γ", "least_direct_gap_eV": 0.3, "least_direct_gap_at": "zone-boundary point k = (0, 1, 0)", "band_gap_with_spin_orbit_eV": null, "sizes_of_the_largest_moments_within_atomic_spheres_μB": {"U": 0.27, "S": 0.23}}, "structure": {"cell": {"a": 7.694, "b": 13.177, "c": 7.706, "beta": 109.23}, "sites": [["Rb", "2a", 0, 0, 0], ["Rb", "4g", 0, 0.3171, 0], ["K", "4h", 0, 0.1647, 0.5], ["U", "2d", 0, 0.5, 0.5], ["S", "4i", 0.3004, 0, 0.7084], ["S", "8j", 0.2049, 0.3616, 0.7006]], "relaxed_in": "r²SCAN+rVV10", "starting_structure": "a calculated one from the Alexandria database"}, "ground_state": {"method": "r²SCAN+rVV10", "program": "dft", "energy_above_hull_meV_per_atom": 72, "band_gap_eV": 0.0, "band_gap_with_spin_orbit_eV": 0.0, "magnetic_order": "ferromagnetic"}, "notes_on_the_results": {"notes": ["Both edges belong to the minority spin.", "The remaining notes are on the crystal's structure and ground state.", "The ground state's Fermi level lies about 0.1 eV below a gap of about 1.2 eV, with 1 hole between them for every 12 atoms."]}, "run_times": {"this_property": ["HSE06 single point with band energies, 2 runs (12 atoms, 36 k-points, spin-polarised): 6.8 min (bands at 5 k-points) and 7.6 min (bands at 8 k-points) on 16 vCPUs (Intel Xeon).", "PBEsol+U single point, 4 runs (12 atoms, 8 k-points, spin-polarised): 21 to 27 s each on 4 vCPUs (Intel Xeon), summing to 96 s.", "PBEsol+U search for the lowest filling of the orbitals (12 atoms, 8 k-points, spin-polarised, light settings): 25 s on 4 vCPUs (Intel Xeon).", "HSE06 single point (12 atoms, 36 k-points, spin-polarised): 6.7 min on 16 vCPUs (Intel Xeon).", "Together these used 5.7 vCPU-hours."]}}